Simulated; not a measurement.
{"formula": "SrBe3O4", "space_group": "P-62c", "property": "phonon spectrum", "method": {"name": "harmonic phonons by finite displacements in r²SCAN", "program": "The DFT code for the forces and phonopy 4.13 for the interpolation, with our own scripts for the force constants and sums", "known_error": "In our tests of r²SCAN on insulators without moments, the highest optical frequency at Γ, without any longitudinal shift, was typically 1.3% from the measured one (91 crystals) and the entropy at 298 K 1.2% (62), with nine in ten within about 6 and 4%, but one soft polar mode was 30% too low."}, "notes": ["The force constants are from frozen waves at 4 distinct wavevectors, on a superlattice that is at least 9 Å across.", "The LO–TO splitting is from Born charges and ε∞ found by perturbation theory with r²SCAN.", "The optical frequencies at Γ are without the shift of the longitudinal modes.", "On a superlattice under 10 Å across the displacements may be off by 5% or more, since it has few of the long waves on which they rest.", "The sums over the modes are given whether or not the crystal survives to each temperature, and leave out anharmonicity and thermal expansion.", "An instability between the calculated wavevectors could be missed, as could a weak one to a uniform strain.", "The Debye temperature is that of a Debye spectrum with the same mean frequency, and can lie far from the usual one, which rests on the sound waves.", "The dispersion's lines are in the reciprocal axes of the conventional cell, and run from Γ up to the wave that doubles the primitive cell. A point with * is interpolated, which is least sure for the lowest branches, and can make a real mode imaginary. At ζ = 0 the longitudinal modes have their shift for that direction. On a superlattice under 10 Å across, a low mode with * can be off by half or more, as one was in our test of HfVGe.", "The remaining notes are on the crystal's structure and ground state.", "The gap in r²SCAN is typically 20 to 30% too narrow, by our tests."], "values": {"has_imaginary_modes": false, "highest_frequency_cm-1": 1109, "optical_frequencies_at_gamma_cm-1": [98, 98, 135, 135, 143, 143, 171, 171, 184, 201, 298, 298, 311, 336, 336, 405, 405, 491, 514, 562, 570, 612, 614, 614, 619, 619, 691, 691, 691, 691, 704, 721, 721, 722, 722, 723, 732, 820, 843, 902, 963, 1004, 1004, 1004, 1004], "highest_longitudinal_frequency_at_gamma_cm-1": 1109, "frequencies_at_zone_boundary_cm-1": {"A": [63, 63, 63, 63, 149, 149, 149, 149, 149, 149, 219, 219, 219, 219, 279, 279, 384, 384, 384, 384, 500, 500, 575, 575, 617, 617, 617, 617, 661, 661, 691, 691, 691, 691, 722, 722, 722, 722, 733, 733, 865, 865, 982, 982, 1004, 1004, 1004, 1004], "M": [103, 116, 123, 132, 140, 147, 148, 183, 213, 230, 246, 273, 280, 302, 337, 345, 358, 399, 405, 416, 419, 457, 469, 496, 518, 542, 549, 600, 600, 612, 682, 682, 710, 715, 724, 742, 764, 781, 815, 831, 848, 863, 886, 896, 1039, 1040, 1084, 1101], "L": [112, 112, 130, 130, 142, 142, 161, 161, 199, 199, 281, 281, 310, 310, 325, 325, 372, 372, 412, 412, 440, 440, 486, 486, 522, 522, 569, 569, 621, 621, 682, 682, 711, 711, 732, 732, 769, 769, 833, 833, 845, 845, 893, 893, 1039, 1039, 1093, 1093]}, "dispersion_cm-1": {"(ζ, 0, 0)": {"ζ = 0": [0, 0, 0, 98, 98, 135, 135, 143, 143, 171, 184, 201, 211, 298, 300, 311, 336, 336, 405, 415, 491, 514, 562, 570, 612, 614, 614, 619, 619, 691, 691, 691, 704, 704, 721, 722, 722, 723, 732, 820, 827, 843, 902, 963, 1004, 1004, 1004, 1109], "ζ = 1/4*": [80, 85, 108, 113, 123, 152, 164, 175, 196, 208, 214, 261, 265, 276, 305, 328, 339, 340, 397, 411, 479, 503, 509, 524, 535, 535, 586, 591, 621, 678, 681, 687, 708, 720, 722, 726, 761, 761, 804, 818, 851, 855, 872, 914, 1021, 1021, 1058, 1106], "ζ = 1/2": [103, 116, 123, 132, 140, 147, 148, 183, 213, 230, 246, 273, 280, 302, 337, 345, 358, 399, 405, 416, 419, 457, 469, 496, 518, 542, 549, 600, 600, 612, 682, 682, 710, 715, 724, 742, 764, 781, 815, 831, 848, 863, 886, 896, 1039, 1040, 1084, 1101]}, "(ζ, ζ, 0)": {"ζ = 0": [0, 0, 0, 98, 98, 135, 135, 143, 143, 171, 184, 201, 211, 298, 300, 311, 336, 336, 405, 415, 491, 514, 562, 570, 612, 614, 614, 619, 619, 691, 691, 691, 704, 704, 721, 722, 722, 723, 732, 820, 827, 843, 902, 963, 1004, 1004, 1004, 1109], "ζ = 1/3*": [123, 129, 129, 131, 138, 138, 140, 198, 198, 232, 232, 257, 292, 298, 321, 321, 363, 363, 412, 420, 420, 443, 497, 497, 570, 570, 578, 599, 632, 632, 634, 638, 682, 687, 745, 745, 757, 757, 827, 827, 861, 861, 890, 895, 1067, 1067, 1074, 1074], "ζ = 1/2": [103, 116, 123, 132, 140, 147, 148, 183, 213, 230, 246, 273, 280, 302, 337, 345, 358, 399, 405, 416, 419, 457, 469, 496, 518, 542, 549, 600, 600, 612, 682, 682, 710, 715, 724, 742, 764, 781, 815, 831, 848, 863, 886, 896, 1039, 1040, 1084, 1101]}, "(0, 0, ζ)": {"ζ = 0": [0, 0, 0, 98, 98, 135, 135, 143, 143, 171, 171, 184, 277, 298, 298, 311, 336, 336, 405, 405, 491, 514, 570, 570, 612, 614, 614, 619, 619, 691, 691, 691, 691, 721, 721, 722, 722, 723, 732, 732, 820, 902, 963, 994, 1004, 1004, 1004, 1004], "ζ = 1/4*": [34, 34, 83, 86, 86, 141, 141, 149, 149, 179, 181, 181, 267, 267, 276, 297, 359, 359, 400, 400, 494, 509, 572, 574, 615, 615, 618, 618, 625, 691, 691, 691, 691, 701, 721, 721, 722, 722, 733, 733, 836, 891, 970, 991, 1004, 1004, 1004, 1004], "ζ = 1/2": [63, 63, 63, 63, 149, 149, 149, 149, 149, 149, 219, 219, 219, 219, 279, 279, 384, 384, 384, 384, 500, 500, 575, 575, 617, 617, 617, 617, 661, 661, 691, 691, 691, 691, 722, 722, 722, 722, 733, 733, 865, 865, 982, 982, 1004, 1004, 1004, 1004]}}, "density_of_states": {"bin_width_cm-1": 100, "percent_of_modes": [2, 17, 11, 9, 9, 10, 11, 11, 11, 1, 8, 0]}, "mean_frequency_cm-1": 526, "mean_frequency_by_element_cm-1": {"Sr": 138, "Be": 709, "O": 486}, "debye_temperature_of_the_mean_frequency_K": 1010, "widest_gap_cm-1": 10, "branch_groups": [{"branches": 44, "range_cm-1": [0, 994], "kinetic_energy_percent": {"O": 52, "Be": 34, "Sr": 14}}, {"branches": 4, "range_cm-1": [1004, 1109], "kinetic_energy_percent": {"Be": 73, "O": 27}}], "zero_point_energy_meV_per_atom": 97.9, "vibrational_free_energy_meV_per_atom": {"50 K": 98, "100 K": 97, "200 K": 91, "298 K": 80, "600 K": 18, "1000 K": -117}, "vibrational_entropy_J_per_K_mol_atoms": {"50 K": 0.6, "100 K": 2.8, "200 K": 8.1, "298 K": 13.2, "600 K": 26.2, "1000 K": 37.7}, "isochoric_heat_capacity_J_per_K_mol_atoms": {"50 K": 1.7, "100 K": 5.0, "200 K": 10.7, "298 K": 15.1, "600 K": 21.3, "1000 K": 23.5}, "isochoric_specific_heat_at_298_K_J_per_g_K": 0.677, "mean_on_site_force_constant_N_per_m": {"Sr": 119, "Be": 296, "O": 282}, "rms_displacement_along_one_axis_at_298_K_Å": {"Sr": 0.075, "Be": 0.07, "O": 0.078}, "rms_displacement_along_one_axis_at_0_K_Å": {"Sr": 0.039, "Be": 0.057, "O": 0.055}, "rms_displacement_by_axis_at_298_K_Å": {"Sr": {"c": 0.068, "perpendicular to c": 0.079}, "Be": {"c": 0.074, "perpendicular to c": 0.068}, "O": {"c": 0.088, "perpendicular to c": 0.073}}}, "structure": {"cell": {"a": 4.587, "c": 8.917}, "sites": [["Sr", "2c", "1/3", "2/3", 0.25], ["Be", "2a", 0, 0, 0], ["Be", "4f", "1/3", "2/3", 0.5711], ["O", "2d", "2/3", "1/3", 0.25], ["O", "6g", 0.3344, 0, 0]], "relaxed_in": "r²SCAN", "starting_structure": "a measured one from the Crystallography Open Database"}, "ground_state": {"method": "r²SCAN", "program": "dft", "energy_above_hull_meV_per_atom": 0, "magnetic_order": "none"}, "notes_on_the_results": {"notes": ["The zone's boundary is listed only where a wave doubles the cell. The softest mode there has 53% of its kinetic energy on Sr, 34% on O and 12% on Be, and moves the atoms mostly perpendicular to c."]}, "run_times": {"this_property": ["r²SCAN single point (16 atoms, 144 k-points): 15 s on 4 vCPUs (AMD EPYC).", "r²SCAN single point, 42 runs: from 5 s (16 atoms, 144 k-points) to 20 s (32 atoms, 72 k-points) on 16 vCPUs (AMD EPYC), summing to 8.3 min.", "r²SCAN DFPT permittivity and Born charges with their ground state (16 atoms, 75 k-points, further k-points of its own for the field's response): 9 s on 4 vCPUs (AMD EPYC 9R45).", "phonopy, phonon spectrum and thermal properties from given force constants (16 atoms): 9 s on 4 vCPUs (Intel Xeon).", "phonopy, phonon density of states from given force constants (16 atoms): 4 s on 4 vCPUs (Intel Xeon).", "phonopy, phonon dispersion from given force constants (16 atoms): 2 s on 4 vCPUs (Intel Xeon).", "Together these used 2.3 vCPU-hours."]}}